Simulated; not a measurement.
{"formula": "C3H6N10O", "space_group": "P2_1/c", "property": "spin–orbit splittings at the band edges", "method": {"name": "r²SCAN with spin–orbit coupling", "program": "dft", "known_error": "In our tests on 11 semiconductors with no atom heavier than tellurium, r²SCAN's split-off energies were typically 5% under the measured ones (in Carrier and Wei, arXiv:cond-mat/0403409), while its gaps are usually too narrow, and its spin splittings have had only one test against measurement (Sakano et al., arXiv:1205.3005)."}, "notes": ["The bands, and so the gap, were made self-consistent with spin–orbit coupling, with no atom moved.", "The crystal has an inversion, which with time reversal keeps every level twofold, so no band's spins are split.", "Coordinates of k are in the reciprocal axes of the conventional cell."], "caution": "The crystal's structure or ground state is in some doubt; see the notes after the results.", "values": {"r²SCAN_gap_without_the_coupling_eV": 1.09, "r²SCAN_gap_with_the_coupling_eV": 1.09, "valence_top_at": "zone-boundary point k = (0.5, 0, 0)", "conduction_bottom_at": "zone-boundary point k = (0, 0.5, 0.5)", "valence_spin_splitting_meV": 0, "valence_spin_splitting_coefficient_α_eV_Å": 0, "conduction_spin_splitting_meV": 0, "conduction_spin_splitting_coefficient_α_eV_Å": 0}, "structure": {"cell": {"a": 3.745, "b": 6.082, "c": 33.763, "beta": 94.14}, "sites": [["C", "4e", 0.0204, 0.1889, 0.4159], ["C", "4e", 0.0436, 0.2022, 0.8549], ["C", "4e", 0.3504, 0.0233, 0.0627], ["H", "4e", 0.3095, 0.2036, 0.1862], ["H", "4e", 0.3255, 0.106, 0.7227], ["H", "4e", 0.3188, 0.7624, 0.7847], ["H", "4e", 0.3729, 0.6917, 0.9334], ["H", "4e", 0.3984, 0.6778, 0.4809], ["H", "4e", 0.4367, 0.5668, 0.8187], ["O", "4e", 0.0941, 0.016, 0.7624], ["N", "4e", 0.0008, 0.5659, 0.677], ["N", "4e", 0.0604, 0.6931, 0.0461], ["N", "4e", 0.0855, 0.6472, 0.6101], ["N", "4e", 0.1211, 0.1498, 0.7913], ["N", "4e", 0.207, 0.038, 0.3977], ["N", "4e", 0.2209, 0.1046, 0.36], ["N", "4e", 0.2439, 0.6422, 0.5351], ["N", "4e", 0.283, 0.0282, 0.1008], ["N", "4e", 0.4605, 0.6842, 0.452], ["N", "4e", 0.4696, 0.1797, 0.7009]], "relaxed_in": "r²SCAN+rVV10", "starting_structure": "a measured one from the Crystallography Open Database"}, "ground_state": {"method": "r²SCAN+rVV10", "program": "dft", "energy_above_hull_meV_per_atom": 357, "magnetic_order": "none"}, "notes_on_the_results": {"notes": ["Without the coupling, neither edge is a threefold level that lies clear of the other bands, so no split-off energy is given.", "The remaining notes are on the crystal's structure and ground state.", "Its volume ends 5% smaller than in the measured structure from which it began. The calculation leaves out thermal and zero-point expansion.", "In our tests on crystals of molecules, so narrow a gap in r²SCAN+rVV10 was typically 25 to 40% narrower than HSE06's, which may itself be too narrow."]}, "run_times": {"this_property": ["r²SCAN single point, 2 runs (80 atoms): 14 s (54 k-points) and 16 s (20 k-points) on 16 vCPUs (Intel Xeon).", "r²SCAN single point with band energies, 2 runs (80 atoms, 20 k-points): 22 s (bands at 50 k-points) and 42 s (bands at 41 k-points) on 16 vCPUs (Intel Xeon).", "r²SCAN+SOC single point with band energies (80 atoms, 20 k-points, with a search for the band edges over many further k-points): 52 s on 16 vCPUs (Intel Xeon).", "Together these used 39 vCPU-minutes."]}}